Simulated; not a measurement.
{"formula": "Na3Mn(CO3)(PO4)", "space_group": "P2_1/m", "property": "phonon spectrum", "method": {"name": "harmonic phonons by finite displacements in r²SCAN+U", "program": "The DFT code for the forces and phonopy 4.13 for the interpolation, with our own scripts for the force constants and sums", "known_error": "In our tests of r²SCAN on magnetic insulators, mostly with a U, the highest optical frequency at Γ, without any longitudinal shift, was typically 1% from the measured one and at worst 35% (17 crystals), and the entropy, which lacks the spins' part, up to 22% too low (4)."}, "notes": ["The force constants are from frozen waves at 8 distinct wavevectors, on a superlattice that is at least 10 Å across.", "Its magnetic state has less symmetry than its space group, as has any distortion that comes with it, which can split modes, and where it makes two kinds of one named point, the softer is listed.", "The LO–TO splitting is from Born charges and ε∞ found by perturbation theory with PBEsol+U, on the crystal as relaxed in PBEsol+U, with a U of 3.9 eV on Mn, so the longitudinal modes and the highest frequency are less sure than the rest.", "The optical frequencies at Γ are without the shift of the longitudinal modes.", "The sums over the modes are given whether or not the crystal survives to each temperature, and leave out anharmonicity, thermal expansion and the spins' part.", "An instability between the calculated wavevectors could be missed, as could a weak one to a uniform strain.", "The Debye temperature is that of a Debye spectrum with the same mean frequency, and can lie far from the usual one, which rests on the sound waves.", "The dispersion's lines are in the reciprocal axes of the conventional cell, and run from Γ up to the wave that doubles the primitive cell. A point with * is interpolated, which is least sure for the lowest branches, and can make a real mode imaginary. At ζ = 0 the longitudinal modes have their shift for that direction. The moments make some equivalent directions unlike. Each line is only one of those, and its indices don't say which.", "Wavevectors q are in the reciprocal axes of the conventional cell.", "The remaining notes are on the crystal's structure and ground state.", "In our tests on oxides of divalent Mn or Ni, the gap in r²SCAN with a U was mostly too narrow, by up to 1.8 eV.", "r²SCAN+U can choose the wrong magnetic order, or give one to a crystal that really has none."], "caution": "Some of these results are doubtful; see the notes after them.", "values": {"has_imaginary_modes": null, "highest_frequency_cm-1": 1580, "optical_frequencies_at_gamma_cm-1": [63, 94, 94, 100, 101, 113, 114, 116, 129, 131, 139, 140, 148, 152, 153, 157, 162, 163, 165, 168, 180, 184, 186, 198, 198, 206, 207, 208, 211, 219, 223, 224, 227, 230, 253, 257, 260, 261, 265, 275, 279, 282, 287, 301, 301, 396, 405, 466, 472, 536, 564, 565, 569, 612, 615, 690, 692, 713, 718, 858, 864, 945, 947, 1003, 1007, 1021, 1027, 1041, 1083, 1084, 1094, 1419, 1430, 1467, 1526], "highest_longitudinal_frequency_at_gamma_cm-1": 1577, "frequencies_at_zone_boundary_cm-1": {"q = (0, 0, 1/2)": [14, 55, 70, 74, 85, 94, 99, 110, 113, 120, 129, 137, 140, 140, 141, 144, 147, 153, 154, 157, 162, 165, 165, 165, 170, 179, 188, 195, 197, 201, 202, 207, 218, 222, 227, 242, 243, 245, 258, 260, 264, 266, 280, 282, 288, 303, 327, 340, 396, 405, 467, 471, 536, 564, 565, 569, 617, 624, 690, 692, 716, 718, 858, 864, 945, 948, 1003, 1006, 1021, 1027, 1041, 1084, 1084, 1144, 1419, 1430, 1468, 1580], "q = (1/2, 0, 0)": [57, 72, 90, 91, 94, 100, 101, 103, 107, 112, 115, 123, 124, 126, 145, 149, 152, 163, 166, 169, 175, 176, 183, 187, 191, 191, 195, 200, 201, 203, 207, 215, 220, 229, 230, 232, 245, 248, 260, 260, 262, 263, 276, 282, 286, 289, 305, 307, 390, 419, 461, 490, 543, 559, 570, 574, 610, 618, 696, 697, 711, 711, 860, 861, 948, 950, 1016, 1022, 1023, 1043, 1073, 1079, 1080, 1081, 1449, 1461, 1495, 1499], "q = (1/2, 0, 1/2)": [58, 69, 92, 92, 93, 93, 104, 104, 104, 112, 120, 122, 124, 136, 139, 147, 154, 155, 160, 166, 169, 177, 187, 189, 190, 196, 196, 199, 200, 206, 209, 222, 223, 226, 226, 232, 239, 241, 255, 259, 259, 266, 275, 286, 289, 289, 306, 313, 390, 419, 462, 491, 543, 559, 571, 573, 612, 618, 696, 697, 711, 711, 860, 861, 948, 950, 1017, 1022, 1023, 1044, 1066, 1079, 1080, 1081, 1448, 1460, 1497, 1500], "q = (1/2, 1/2, 1/2)": [67, 67, 95, 95, 101, 101, 110, 110, 117, 117, 133, 133, 144, 144, 149, 149, 152, 152, 159, 159, 174, 174, 179, 179, 191, 191, 200, 200, 208, 208, 219, 219, 224, 224, 232, 232, 235, 235, 253, 253, 265, 265, 272, 272, 285, 285, 310, 310, 408, 408, 476, 476, 547, 547, 576, 576, 615, 615, 696, 696, 710, 710, 861, 861, 950, 950, 1009, 1010, 1044, 1044, 1076, 1076, 1080, 1080, 1469, 1469, 1477, 1477], "q = (0, 1/2, 0)": [68, 68, 68, 68, 92, 92, 106, 106, 120, 120, 134, 134, 141, 141, 149, 149, 155, 155, 161, 161, 166, 166, 171, 171, 185, 185, 190, 190, 199, 199, 214, 214, 223, 223, 230, 230, 233, 233, 261, 261, 266, 266, 279, 279, 299, 299, 310, 310, 400, 400, 469, 469, 557, 557, 567, 567, 615, 615, 691, 691, 714, 714, 863, 863, 947, 947, 1001, 1001, 1035, 1035, 1084, 1084, 1094, 1094, 1425, 1425, 1492, 1492], "q = (1/2, 1/2, 0)": [72, 72, 91, 91, 106, 106, 113, 113, 118, 118, 134, 134, 141, 141, 150, 150, 158, 158, 161, 161, 173, 173, 180, 180, 188, 188, 192, 192, 202, 202, 210, 210, 215, 215, 240, 240, 246, 246, 258, 258, 263, 263, 273, 273, 290, 290, 308, 308, 407, 407, 476, 476, 547, 547, 575, 575, 615, 615, 696, 696, 710, 710, 861, 861, 950, 950, 1007, 1007, 1045, 1045, 1079, 1079, 1081, 1081, 1468, 1468, 1476, 1476], "q = (0, 1/2, 1/2)": [76, 76, 80, 80, 94, 94, 110, 110, 119, 119, 135, 135, 136, 136, 148, 148, 156, 156, 161, 161, 170, 170, 180, 180, 184, 184, 185, 185, 195, 195, 201, 201, 221, 221, 222, 222, 233, 233, 258, 258, 265, 265, 273, 273, 312, 312, 320, 320, 402, 402, 468, 468, 555, 555, 567, 567, 617, 617, 691, 691, 714, 714, 863, 863, 947, 947, 1001, 1001, 1028, 1028, 1084, 1084, 1098, 1098, 1425, 1425, 1500, 1500]}, "dispersion_cm-1": {"(ζ, 0, 0)": {"ζ = 0": [0, 0, 0, 63, 94, 94, 100, 101, 113, 114, 116, 129, 131, 139, 140, 149, 153, 153, 157, 163, 165, 168, 180, 181, 184, 197, 198, 205, 206, 208, 211, 216, 219, 223, 224, 229, 249, 253, 260, 261, 265, 271, 275, 283, 287, 295, 301, 307, 396, 405, 466, 476, 536, 565, 569, 572, 614, 615, 690, 692, 713, 718, 858, 864, 945, 947, 1003, 1021, 1027, 1041, 1053, 1083, 1084, 1094, 1430, 1464, 1467, 1526], "ζ = 1/4*": [47, 57, 71, 77, 79, 98, 102, 105, 111, 115, 119, 124, 132, 136, 145, 146, 153, 161, 162, 165, 167, 172, 175, 184, 188, 196, 196, 201, 203, 207, 208, 217, 221, 225, 228, 232, 238, 250, 260, 261, 265, 271, 273, 284, 289, 294, 299, 306, 391, 414, 461, 486, 539, 562, 569, 573, 611, 617, 693, 695, 712, 714, 859, 863, 946, 950, 1009, 1021, 1025, 1041, 1064, 1081, 1082, 1088, 1443, 1460, 1481, 1512], "ζ = 1/2": [57, 72, 90, 91, 94, 100, 101, 103, 107, 112, 115, 123, 124, 126, 145, 149, 152, 163, 166, 169, 175, 176, 183, 187, 191, 191, 195, 200, 201, 203, 207, 215, 220, 229, 230, 232, 245, 248, 260, 260, 262, 263, 276, 282, 286, 289, 305, 307, 390, 419, 461, 490, 543, 559, 570, 574, 610, 618, 696, 697, 711, 711, 860, 861, 948, 950, 1016, 1022, 1023, 1043, 1073, 1079, 1080, 1081, 1449, 1461, 1495, 1499]}, "(0, ζ, 0)": {"ζ = 0": [0, 0, 0, 63, 94, 94, 100, 108, 113, 114, 116, 129, 134, 139, 140, 148, 153, 157, 158, 162, 165, 166, 168, 180, 184, 186, 198, 199, 205, 207, 208, 212, 223, 224, 227, 230, 231, 253, 257, 260, 261, 273, 275, 279, 287, 301, 301, 344, 398, 405, 466, 472, 548, 564, 565, 569, 612, 615, 690, 692, 713, 718, 861, 864, 945, 947, 1003, 1007, 1027, 1041, 1083, 1084, 1086, 1094, 1419, 1430, 1467, 1526], "ζ = 1/4*": [27, 36, 72, 75, 88, 104, 104, 109, 113, 114, 122, 123, 138, 146, 146, 146, 152, 153, 158, 159, 165, 168, 173, 173, 179, 192, 197, 199, 202, 202, 211, 212, 215, 226, 227, 228, 238, 248, 255, 260, 262, 266, 273, 283, 288, 303, 308, 329, 398, 403, 467, 471, 551, 562, 566, 569, 613, 615, 690, 692, 713, 716, 862, 864, 946, 947, 1002, 1004, 1031, 1038, 1083, 1083, 1091, 1094, 1420, 1429, 1473, 1515], "ζ = 1/2": [68, 68, 68, 68, 92, 92, 106, 106, 120, 120, 134, 134, 141, 141, 149, 149, 155, 155, 161, 161, 166, 166, 171, 171, 185, 185, 190, 190, 199, 199, 214, 214, 223, 223, 230, 230, 233, 233, 261, 261, 266, 266, 279, 279, 299, 299, 310, 310, 400, 400, 469, 469, 557, 557, 567, 567, 615, 615, 691, 691, 714, 714, 863, 863, 947, 947, 1001, 1001, 1035, 1035, 1084, 1084, 1094, 1094, 1425, 1425, 1492, 1492]}, "(0, 0, ζ)": {"ζ = 0": [0, 0, 0, 63, 94, 94, 100, 101, 113, 114, 116, 129, 131, 139, 140, 148, 153, 153, 157, 163, 163, 165, 168, 180, 184, 188, 198, 198, 205, 208, 211, 215, 219, 223, 224, 228, 231, 253, 260, 261, 261, 265, 275, 283, 287, 295, 301, 358, 396, 405, 466, 472, 536, 565, 565, 569, 615, 623, 690, 692, 715, 718, 858, 864, 945, 947, 1003, 1007, 1021, 1027, 1041, 1083, 1084, 1142, 1419, 1430, 1467, 1577], "ζ = 1/4*": [9, 32, 64, 67, 88, 94, 94, 98, 109, 118, 127, 133, 135, 137, 143, 145, 148, 156, 157, 162, 164, 165, 168, 171, 182, 187, 189, 196, 197, 206, 207, 208, 219, 219, 226, 234, 237, 250, 259, 260, 263, 268, 276, 282, 288, 302, 309, 352, 396, 405, 467, 471, 536, 564, 565, 569, 616, 624, 690, 692, 715, 718, 858, 864, 945, 947, 1003, 1007, 1021, 1027, 1041, 1084, 1084, 1143, 1419, 1431, 1467, 1578], "ζ = 1/2": [14, 55, 70, 74, 85, 94, 99, 110, 113, 120, 129, 137, 140, 140, 141, 144, 147, 153, 154, 157, 162, 165, 165, 165, 170, 179, 188, 195, 197, 201, 202, 207, 218, 222, 227, 242, 243, 245, 258, 260, 264, 266, 280, 282, 288, 303, 327, 340, 396, 405, 467, 471, 536, 564, 565, 569, 617, 624, 690, 692, 716, 718, 858, 864, 945, 948, 1003, 1006, 1021, 1027, 1041, 1084, 1084, 1144, 1419, 1430, 1468, 1580]}}, "density_of_states": {"bin_width_cm-1": 100, "percent_of_modes": [7, 29, 22, 4, 4, 5, 5, 3, 3, 3, 10, 0, 0, 0, 4, 1]}, "mean_frequency_cm-1": 446, "mean_frequency_by_element_cm-1": {"Na": 184, "Mn": 193, "C": 1006, "P": 641, "O": 487}, "debye_temperature_of_the_mean_frequency_K": 856, "widest_gap_cm-1": 275, "branch_groups": [{"branches": 48, "range_cm-1": [0, 358], "kinetic_energy_percent": {"O": 44, "Na": 37, "Mn": 12}}, {"branches": 2, "range_cm-1": [390, 419], "kinetic_energy_percent": {"O": 98}}, {"branches": 2, "range_cm-1": [459, 491], "kinetic_energy_percent": {"O": 97}}, {"branches": 4, "range_cm-1": [536, 576], "kinetic_energy_percent": {"O": 76, "P": 23}}, {"branches": 2, "range_cm-1": [610, 625], "kinetic_energy_percent": {"O": 78, "P": 21}}, {"branches": 2, "range_cm-1": [690, 697], "kinetic_energy_percent": {"O": 93}}, {"branches": 2, "range_cm-1": [710, 718], "kinetic_energy_percent": {"O": 92}}, {"branches": 2, "range_cm-1": [858, 864], "kinetic_energy_percent": {"C": 78, "O": 22}}, {"branches": 2, "range_cm-1": [945, 951], "kinetic_energy_percent": {"O": 98}}, {"branches": 8, "range_cm-1": [1001, 1144], "kinetic_energy_percent": {"O": 68, "P": 32}}, {"branches": 4, "range_cm-1": [1419, 1580], "kinetic_energy_percent": {"C": 72, "O": 28}}], "zero_point_energy_meV_per_atom": 83.0, "vibrational_free_energy_meV_per_atom": {"50 K": 83, "100 K": 81, "200 K": 71, "298 K": 53, "600 K": -34, "1000 K": -201}, "vibrational_entropy_J_per_K_mol_atoms": {"50 K": 1.4, "100 K": 5.6, "200 K": 13.9, "298 K": 20.3, "600 K": 34.2, "1000 K": 45.8}, "isochoric_heat_capacity_J_per_K_mol_atoms": {"50 K": 3.4, "100 K": 9.0, "200 K": 14.6, "298 K": 17.5, "600 K": 21.8, "1000 K": 23.6}, "isochoric_specific_heat_at_298_K_J_per_g_K": 0.817, "mean_on_site_force_constant_N_per_m": {"Na": 53, "Mn": 151, "C": 898, "P": 1013, "O": 348}, "rms_displacement_along_one_axis_at_298_K_Å": null, "rms_displacement_along_one_axis_at_0_K_Å": null, "rms_displacement_by_axis_at_298_K_Å": null}, "structure": {"cell": {"a": 5.116, "b": 6.726, "c": 8.972, "beta": 90.33}, "sites": [["Na", "2e", 0.2394, 0.25, 0.4174], ["Na", "4f", 0.247, 0.5005, 0.7579], ["Mn", "2e", 0.7771, 0.25, 0.8626], ["C", "2e", 0.7371, 0.25, 0.5611], ["P", "2e", 0.3004, 0.25, 0.0897], ["O", "2e", 0.1779, 0.25, 0.9326], ["O", "2e", 0.5301, 0.25, 0.6427], ["O", "2e", 0.6019, 0.25, 0.0728], ["O", "2e", 0.7176, 0.25, 0.4183], ["O", "2e", 0.9639, 0.25, 0.6246], ["O", "4f", 0.2186, 0.0661, 0.1813]], "relaxed_in": "r²SCAN+U (U = 1.7 eV on Mn)", "starting_structure": "a measured one from the Crystallography Open Database"}, "ground_state": {"method": "r²SCAN+U", "program": "dft", "energy_above_hull_meV_per_atom": 0, "magnetic_order": "antiferromagnetic"}, "notes_on_the_results": {"notes": ["The mode of 14 cm⁻¹ at q = (0, 0, 1/2) is within the calculation's noise of zero, and so might be imaginary.", "The zone's boundary is listed only where a wave doubles the cell. The softest mode there has 44% of its kinetic energy on O, 24% on Mn, 19% on Na and 13% on P, and moves the atoms mostly along b.", "A mode at Γ or on the zone's boundary is too soft, beside the calculation's noise, to be sure of its frequency or that it's real, so the displacements are unsettled and may be far off, and the sums at 50 to 200 K are less sure than the rest.", "The forces are those of its calculated antiferromagnetic order at 0 K."]}, "run_times": {"this_property": ["r²SCAN+U single point, 352 runs (spin-polarised): from 13 s (52 atoms, 16 k-points) to 2.1 min (104 atoms, 8 k-points) on 16 vCPUs, summing to 3.4 h.", "PBEsol+U single point, 2 runs (52 atoms, spin-polarised): 15 s (16 k-points) and 53 s (72 k-points) on 16 vCPUs (AMD EPYC).", "PBEsol+U relaxation (52 atoms, 16 k-points, spin-polarised, 7 steps): 30 s on 16 vCPUs (AMD EPYC).", "PBEsol+U single point with band energies, 2 runs (52 atoms, 72 k-points, spin-polarised): 62 s (bands at 22 k-points) and 1.8 min (bands at 89 k-points) on 16 vCPUs (AMD EPYC).", "PBEsol+U DFPT permittivity and Born charges with their ground state (52 atoms, 16 k-points, further k-points of its own for the field's response, spin-polarised): 4.1 min on 16 vCPUs (AMD EPYC).", "phonopy, phonon spectrum and thermal properties from given force constants (26 atoms): 13 s on 4 vCPUs (AMD EPYC).", "phonopy, phonon density of states from given force constants (26 atoms): 6 s on 4 vCPUs (AMD EPYC).", "phonopy, phonon dispersion from given force constants (26 atoms): 2 s on 4 vCPUs (AMD EPYC).", "Together these used 57 vCPU-hours."]}}